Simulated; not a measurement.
{"material": "amorphous La₀.₅Ta₀.₅O₁.₂₂N₀.₅₂ on 3C-SiC", "family": "amorphous insulators on silicon, germanium and other cubic channels", "design": {"channel": "3C-SiC", "host": "Ta", "guest": "La", "share": 0.5, "nitrogen": 0.3}, "what": "one periodic stack of amorphous La₀.₅Ta₀.₅O₁.₂₂N₀.₅₂ and 3C-SiC(001), with two interfaces", "formula": "La14Ta14C60N20O46Si70", "method": "A stack is periodic, with two abrupt interfaces on 3C-SiC(001), and has no native oxide, interlayer, hydrogen or fixed charge. Both of the channel's faces end in Si. The insulator has just enough extra anions to take the electrons of the faces' cut bonds. The insulator was melted and quenched between the faces by the learned potential PET-MAD, with every mass set to 25 u, under restraints that keep the channel whole, its back bonds free of anions, the anions apart and the film unpolarised. Then r²SCAN relaxed it for up to about eight steps at one k-point, with the channel's inner planes held, and lined up the two sides by the potentials at their atoms. The insulator's edges are medians over 6 cells of the glass alone, which PET-MAD quenched and r²SCAN relaxed. They are from PBE0 with 1/ε∞ of exact exchange, in one snapshot of PET-MAD's zero-point and 300 K vibrations. The channel's edges are HSE06's at r²SCAN's lattice, with the valence edge raised as spin–orbit coupling raises r²SCAN's. The code is our DFT code, but for the channel's lattice and spin–orbit shift and the glass's ε∞, which are VASP's.", "check_against_measurements": {"summary": "This method failed its check, against internal photoemission from one group on 12 channels and photoemission from seven groups on silicon. Between channels, a change in the insulator's conduction edge over the channel's valence edge was 0.68 eV off (root mean square), where 0.5 was allowed and predicting no change gives 0.70. A change of insulator was 0.69 eV off for electrons, against 0.64, and 0.87 for holes, against 0.92. Without silica, both were about twice as far off as predicting no change. Against internal photoemission, the conduction edges of insulators other than silica lay 0.5 eV too low on silicon, on average, and 0.5 eV too high on germanium. Barriers for holes were 0.7 eV too high on average, and Al₂O₃'s and HfO₂'s on silicon 0.9 to 2.3 eV too high. Nine of the alloy channels weren't compared, SiGe among them. The channel's gap, which the barrier for electrons subtracts, is unchecked, as are the density, the permittivity and the bonds.", "properties": {}}, "caveats": ["The potential feels no long-range field, and it sets where the ions near the interface end up, and so the interface's dipole. Melting eight pairs again in r²SCAN moved their mean barriers by up to 0.7 eV, and the standard errors leave that out.", "A stack has a gap if r²SCAN gives it over 0.3 eV at its one k-point. The others are averaged in, and the mean is unsound if they are the majority.", "By our own rule, a cell is partly crystallised if its cations' strongest Bragg peak is over half a perfect crystal's. Glassy ones have 0.15 to 0.4 of it, and some lie between.", "The hybrid's gaps of these glasses can miss those of real films by about 2 eV either way. Silica's is 9.9 eV against a measured 8.9 (Afanas'ev and Stesmans, 2000)."], "this_stack": {"electron_barrier_ev": 1.183, "hole_barrier_ev": 0.834, "r2scan_gap_at_one_k_point_ev": 2.402}, "mean_of_all_stacks": {"electron_barrier_ev": 1.089, "hole_barrier_ev": 0.935, "percent_with_a_gap": 100.0}, "partly_crystallised": false, "strongest_bragg_peak_of_the_cations": 0.439, "mean_atom_of_the_channel_faces": {"bonds_to_insulator_anions": 2.05, "bonds_to_insulator_cations": 0.05, "bonds_along_the_face": 0.0, "share_with_under_four_bonds": 0.0}, "largest_force_left_ev_angstrom": 0.133, "quench_ps": 13.8, "structure_from_learned_potential": {"lattice_angstrom": [[8.708, 4.354, 0.0], [-4.354, 8.708, 0.0], [0.0, 0.0, 30.036]], "sites_fractional": [["Si", 0.0231, 0.0216, 0.4412], ["Si", 0.3141, 0.103, 0.4311], ["Si", 0.2101, 0.4028, 0.4307], ["Si", 0.5044, 0.4997, 0.4308], ["Si", 0.3789, 0.7966, 0.4305], ["Si", 0.658, 0.8761, 0.4415], ["Si", 0.5958, 0.1956, 0.432], ["Si", 0.8972, 0.3157, 0.445], ["Si", 0.7997, 0.6027, 0.4333], ["Si", 0.0961, 0.7016, 0.4357], ["C", 0.2548, 0.2509, 0.3966], ["C", 0.3481, 0.9507, 0.3959], ["C", 0.4455, 0.6477, 0.3963], ["C", 0.5524, 0.3479, 0.3969], ["C", 0.6419, 0.0386, 0.4007], ["C", 0.7424, 0.7505, 0.3999], ["C", 0.8519, 0.4499, 0.4007], ["C", 0.9526, 0.1587, 0.404], ["C", 0.0455, 0.8579, 0.4028], ["C", 0.1504, 0.5536, 0.3981], ["Si", 0.0979, 0.2014, 0.3632], ["Si", 0.1949, 0.9013, 0.3623], ["Si", 0.298, 0.5997, 0.3609], ["Si", 0.4024, 0.3005, 0.3606], ["Si", 0.4998, 0.9976, 0.3613], ["Si", 0.5981, 0.6994, 0.3617], ["Si", 0.7041, 0.3995, 0.3624], ["Si", 0.8005, 0.0976, 0.3659], ["Si", 0.8957, 0.8046, 0.3646], ["Si", 0.9994, 0.4994, 0.3627], ["C", 0.15, 0.05, 0.3262], ["C", 0.45, 0.15, 0.3262], ["C", 0.35, 0.45, 0.3262], ["C", 0.65, 0.55, 0.3262], ["C", 0.55, 0.85, 0.3262], ["C", 0.85, 0.95, 0.3262], ["C", 0.75, 0.25, 0.3262], ["C", 0.05, 0.35, 0.3262], ["C", 0.95, 0.65, 0.3262], ["C", 0.25, 0.75, 0.3262], ["Si", 0.0, 0.0, 0.2899], ["Si", 0.3, 0.1, 0.2899], ["Si", 0.2, 0.4, 0.2899], ["Si", 0.5, 0.5, 0.2899], ["Si", 0.4, 0.8, 0.2899], ["Si", 0.7, 0.9, 0.2899], ["Si", 0.6, 0.2, 0.2899], ["Si", 0.9, 0.3, 0.2899], ["Si", 0.8, 0.6, 0.2899], ["Si", 0.1, 0.7, 0.2899], ["C", 0.25, 0.25, 0.2537], ["C", 0.35, 0.95, 0.2537], ["C", 0.45, 0.65, 0.2537], ["C", 0.55, 0.35, 0.2537], ["C", 0.65, 0.05, 0.2537], ["C", 0.75, 0.75, 0.2537], ["C", 0.85, 0.45, 0.2537], ["C", 0.95, 0.15, 0.2537], ["C", 0.05, 0.85, 0.2537], ["C", 0.15, 0.55, 0.2537], ["Si", 0.1, 0.2, 0.2174], ["Si", 0.2, 0.9, 0.2174], ["Si", 0.3, 0.6, 0.2174], ["Si", 0.4, 0.3, 0.2174], ["Si", 0.5, 1.0, 0.2174], ["Si", 0.6, 0.7, 0.2174], ["Si", 0.7, 0.4, 0.2174], ["Si", 0.8, 0.1, 0.2174], ["Si", 0.9, 0.8, 0.2174], ["Si", 1.0, 0.5, 0.2174], ["C", 0.15, 0.05, 0.1812], ["C", 0.45, 0.15, 0.1812], ["C", 0.35, 0.45, 0.1812], ["C", 0.65, 0.55, 0.1812], ["C", 0.55, 0.85, 0.1812], ["C", 0.85, 0.95, 0.1812], ["C", 0.75, 0.25, 0.1812], ["C", 0.05, 0.35, 0.1812], ["C", 0.95, 0.65, 0.1812], ["C", 0.25, 0.75, 0.1812], ["Si", 0.0, 0.0, 0.145], ["Si", 0.3, 0.1, 0.145], ["Si", 0.2, 0.4, 0.145], ["Si", 0.5, 0.5, 0.145], ["Si", 0.4, 0.8, 0.145], ["Si", 0.7, 0.9, 0.145], ["Si", 0.6, 0.2, 0.145], ["Si", 0.9, 0.3, 0.145], ["Si", 0.8, 0.6, 0.145], ["Si", 0.1, 0.7, 0.145], ["C", 0.25, 0.25, 0.1087], ["C", 0.35, 0.95, 0.1087], ["C", 0.45, 0.65, 0.1087], ["C", 0.55, 0.35, 0.1087], ["C", 0.65, 0.05, 0.1087], ["C", 0.75, 0.75, 0.1087], ["C", 0.85, 0.45, 0.1087], ["C", 0.95, 0.15, 0.1087], ["C", 0.05, 0.85, 0.1087], ["C", 0.15, 0.55, 0.1087], ["Si", 0.1033, 0.1988, 0.0709], ["Si", 0.2024, 0.8971, 0.0743], ["Si", 0.2997, 0.597, 0.0737], ["Si", 0.3971, 0.2975, 0.0714], ["Si", 0.4984, 0.0003, 0.0736], ["Si", 0.6022, 0.6985, 0.0733], ["Si", 0.7041, 0.403, 0.0708], ["Si", 0.8009, 0.1013, 0.0731], ["Si", 0.8974, 0.8002, 0.0735], ["Si", 0.9957, 0.5007, 0.07], ["C", 0.1561, 0.0423, 0.0367], ["C", 0.4467, 0.1448, 0.034], ["C", 0.3478, 0.4502, 0.0349], ["C", 0.6535, 0.5548, 0.0336], ["C", 0.5499, 0.8503, 0.0391], ["C", 0.8491, 0.9501, 0.0384], ["C", 0.7547, 0.2506, 0.0343], ["C", 0.0513, 0.3478, 0.0301], ["C", 0.9424, 0.6564, 0.0343], ["C", 0.2516, 0.7464, 0.0386], ["Si", 0.0078, 0.9773, 0.0036], ["Si", 0.3059, 0.0638, 0.9977], ["Si", 0.1984, 0.4253, 0.9959], ["Si", 0.5032, 0.4925, 0.0009], ["Si", 0.4075, 0.7812, 0.0053], ["Si", 0.6928, 0.9156, 0.0036], ["Si", 0.5982, 0.2087, 0.0009], ["Si", 0.908, 0.2677, 0.9947], ["Si", 0.7877, 0.6415, 0.9934], ["Si", 0.0962, 0.7173, 0.0028], ["N", 0.1878, 0.9689, 0.6293], ["N", 0.592, 0.5871, 0.6435], ["La", 0.0638, 0.4816, 0.5412], ["O", 0.8808, 0.3103, 0.9434], ["N", 0.1242, 0.508, 0.8382], ["Ta", 0.6917, 0.4794, 0.5248], ["O", 0.3658, 0.9124, 0.9743], ["N", 0.6505, 0.5479, 0.4621], ["O", 0.8893, 0.8724, 0.6655], ["O", 0.2889, 0.5527, 0.5308], ["Ta", 0.8565, 0.8754, 0.8127], ["N", 0.9797, 0.979, 0.8476], ["O", 0.6772, 0.7287, 0.7305], ["O", 0.0391, 0.5026, 0.7426], ["N", 0.7264, 0.7919, 0.9672], ["O", 0.957, 0.1112, 0.9754], ["La", 0.7493, 0.0694, 0.5307], ["La", 0.7614, 0.181, 0.7368], ["Ta", 0.2137, 0.7441, 0.6209], ["N", 0.662, 0.9022, 0.6011], ["N", 0.5421, 0.3476, 0.9698], ["O", 0.849, 0.422, 0.674], ["O", 0.3952, 0.7557, 0.8653], ["N", 0.8961, 0.682, 0.8008], ["O", 0.5269, 0.4806, 0.8478], ["O", 0.0818, 0.7174, 0.5787], ["La", 0.3288, 0.6061, 0.8095], ["O", 0.7375, 0.2288, 0.4593], ["O", 0.2141, 0.2713, 0.5398], ["O", 0.4351, 0.8199, 0.6597], ["N", 0.0613, 0.8511, 0.9684], ["O", 0.2218, 0.3728, 0.9453], ["La", 0.4081, 0.2691, 0.9068], ["O", 0.3599, 0.4432, 0.457], ["O", 0.92, 0.0282, 0.5809], ["O", 0.947, 0.1207, 0.6781], ["La", 0.2371, 0.9253, 0.8976], ["Ta", 0.5473, 0.7482, 0.6046], ["O", 0.2614, 0.1222, 0.9499], ["Ta", 0.9619, 0.5016, 0.802], ["Ta", 0.4159, 0.4674, 0.6644], ["O", 0.1837, 0.0556, 0.4612], ["La", 0.8877, 0.6643, 0.7049], ["O", 0.0763, 0.3618, 0.4614], ["N", 0.4151, 0.5523, 0.7237], ["O", 0.7294, 0.9952, 0.7832], ["Ta", 0.4017, 0.2438, 0.5257], ["La", 0.5037, 0.9904, 0.816], ["O", 0.7546, 0.896, 0.4833], ["O", 0.5445, 0.323, 0.643], ["O", 0.3084, 0.3, 0.6753], ["O", 0.9831, 0.9124, 0.7564], ["O", 0.8074, 0.5639, 0.946], ["N", 0.564, 0.3465, 0.5403], ["O", 0.7119, 0.8671, 0.8606], ["O", 0.2532, 0.0228, 0.8203], ["La", 0.009, 0.4833, 0.9107], ["O", 0.6511, 0.0625, 0.9742], ["O", 0.8377, 0.4442, 0.8553], ["La", 0.6185, 0.6859, 0.9018], ["O", 0.4173, 0.8063, 0.766], ["O", 0.5717, 0.2332, 0.7916], ["N", 0.449, 0.1597, 0.4656], ["N", 0.197, 0.0585, 0.7236], ["O", 0.4358, 0.0515, 0.885], ["O", 0.764, 0.2176, 0.6102], ["O", 0.8641, 0.3919, 0.498], ["N", 0.8085, 0.5016, 0.577], ["Ta", 0.7258, 0.4042, 0.6266], ["N", 0.3642, 0.8026, 0.5728], ["Ta", 0.0796, 0.9578, 0.6809], ["O", 0.4239, 0.1029, 0.5647], ["O", 0.9493, 0.6477, 0.4616], ["O", 0.454, 0.6431, 0.9735], ["O", 0.6706, 0.2236, 0.874], ["O", 0.1224, 0.7574, 0.6812], ["Ta", 0.1065, 0.0494, 0.7805], ["N", 0.2421, 0.7479, 0.4661], ["O", 0.783, 0.3967, 0.7768], ["N", 0.6466, 0.0634, 0.6807], ["Ta", 0.4962, 0.7286, 0.7151], ["N", 0.279, 0.5587, 0.6305], ["O", 0.9615, 0.0395, 0.4912], ["La", 0.0905, 0.3092, 0.7005], ["Ta", 0.3864, 0.7078, 0.5178], ["Ta", 0.6672, 0.3586, 0.8289], ["O", 0.0173, 0.2196, 0.774], ["La", 0.4257, 0.0926, 0.6479], ["N", 0.5041, 0.8252, 0.4681], ["O", 0.1407, 0.5778, 0.976], ["La", 0.8191, 0.0674, 0.9062], ["O", 0.5676, 0.647, 0.5455], ["Ta", 0.7842, 0.0226, 0.6384], ["La", 0.1241, 0.0147, 0.5504]]}, "structure_after_r2scan": {"lattice_angstrom": [[8.708, 4.354, 0.0], [-4.354, 8.708, 0.0], [0.0, 0.0, 30.036]], "sites_fractional": [["Si", 0.025, 0.022, 0.4419], ["Si", 0.3163, 0.104, 0.4316], ["Si", 0.2101, 0.4019, 0.4299], ["Si", 0.5048, 0.4993, 0.4311], ["Si", 0.3805, 0.7959, 0.4316], ["Si", 0.6603, 0.8775, 0.4413], ["Si", 0.5963, 0.1959, 0.4325], ["Si", 0.8971, 0.3162, 0.4445], ["Si", 0.8003, 0.602, 0.4335], ["Si", 0.0986, 0.7021, 0.4358], ["C", 0.2558, 0.2501, 0.3965], ["C", 0.3493, 0.9505, 0.3965], ["C", 0.4456, 0.6476, 0.3967], ["C", 0.5531, 0.348, 0.397], ["C", 0.6419, 0.0391, 0.4009], ["C", 0.7434, 0.7507, 0.4002], ["C", 0.8519, 0.4502, 0.4003], ["C", 0.9532, 0.1578, 0.4043], ["C", 0.0469, 0.8584, 0.4032], ["C", 0.1512, 0.5539, 0.398], ["Si", 0.0986, 0.2008, 0.3633], ["Si", 0.196, 0.9019, 0.3628], ["Si", 0.2988, 0.5999, 0.361], ["Si", 0.4031, 0.3006, 0.3608], ["Si", 0.5, 0.9975, 0.3616], ["Si", 0.5985, 0.6995, 0.3621], ["Si", 0.7041, 0.3996, 0.3625], ["Si", 0.8008, 0.0976, 0.3661], ["Si", 0.8966, 0.8045, 0.3648], ["Si", 0.9998, 0.4996, 0.3628], ["C", 0.15, 0.05, 0.3262], ["C", 0.45, 0.15, 0.3262], ["C", 0.35, 0.45, 0.3262], ["C", 0.65, 0.55, 0.3262], ["C", 0.55, 0.85, 0.3262], ["C", 0.85, 0.95, 0.3262], ["C", 0.75, 0.25, 0.3262], ["C", 0.05, 0.35, 0.3262], ["C", 0.95, 0.65, 0.3262], ["C", 0.25, 0.75, 0.3262], ["Si", 0.0, 0.0, 0.2899], ["Si", 0.3, 0.1, 0.2899], ["Si", 0.2, 0.4, 0.2899], ["Si", 0.5, 0.5, 0.2899], ["Si", 0.4, 0.8, 0.2899], ["Si", 0.7, 0.9, 0.2899], ["Si", 0.6, 0.2, 0.2899], ["Si", 0.9, 0.3, 0.2899], ["Si", 0.8, 0.6, 0.2899], ["Si", 0.1, 0.7, 0.2899], ["C", 0.25, 0.25, 0.2537], ["C", 0.35, 0.95, 0.2537], ["C", 0.45, 0.65, 0.2537], ["C", 0.55, 0.35, 0.2537], ["C", 0.65, 0.05, 0.2537], ["C", 0.75, 0.75, 0.2537], ["C", 0.85, 0.45, 0.2537], ["C", 0.95, 0.15, 0.2537], ["C", 0.05, 0.85, 0.2537], ["C", 0.15, 0.55, 0.2537], ["Si", 0.1, 0.2, 0.2174], ["Si", 0.2, 0.9, 0.2174], ["Si", 0.3, 0.6, 0.2174], ["Si", 0.4, 0.3, 0.2174], ["Si", 0.5, 1.0, 0.2174], ["Si", 0.6, 0.7, 0.2174], ["Si", 0.7, 0.4, 0.2174], ["Si", 0.8, 0.1, 0.2174], ["Si", 0.9, 0.8, 0.2174], ["Si", 1.0, 0.5, 0.2174], ["C", 0.15, 0.05, 0.1812], ["C", 0.45, 0.15, 0.1812], ["C", 0.35, 0.45, 0.1812], ["C", 0.65, 0.55, 0.1812], ["C", 0.55, 0.85, 0.1812], ["C", 0.85, 0.95, 0.1812], ["C", 0.75, 0.25, 0.1812], ["C", 0.05, 0.35, 0.1812], ["C", 0.95, 0.65, 0.1812], ["C", 0.25, 0.75, 0.1812], ["Si", 0.0, 0.0, 0.145], ["Si", 0.3, 0.1, 0.145], ["Si", 0.2, 0.4, 0.145], ["Si", 0.5, 0.5, 0.145], ["Si", 0.4, 0.8, 0.145], ["Si", 0.7, 0.9, 0.145], ["Si", 0.6, 0.2, 0.145], ["Si", 0.9, 0.3, 0.145], ["Si", 0.8, 0.6, 0.145], ["Si", 0.1, 0.7, 0.145], ["C", 0.25, 0.25, 0.1087], ["C", 0.35, 0.95, 0.1087], ["C", 0.45, 0.65, 0.1087], ["C", 0.55, 0.35, 0.1087], ["C", 0.65, 0.05, 0.1087], ["C", 0.75, 0.75, 0.1087], ["C", 0.85, 0.45, 0.1087], ["C", 0.95, 0.15, 0.1087], ["C", 0.05, 0.85, 0.1087], ["C", 0.15, 0.55, 0.1087], ["Si", 0.1031, 0.1988, 0.0708], ["Si", 0.2027, 0.8978, 0.074], ["Si", 0.2995, 0.5975, 0.0734], ["Si", 0.3973, 0.2979, 0.0712], ["Si", 0.4983, 0.0004, 0.0734], ["Si", 0.6027, 0.6992, 0.0728], ["Si", 0.7042, 0.4033, 0.0706], ["Si", 0.8013, 0.1014, 0.0729], ["Si", 0.897, 0.8006, 0.0732], ["Si", 0.9961, 0.5014, 0.0698], ["C", 0.1563, 0.0434, 0.0366], ["C", 0.4472, 0.1453, 0.0341], ["C", 0.348, 0.4507, 0.0349], ["C", 0.6546, 0.5547, 0.0334], ["C", 0.5503, 0.8513, 0.0389], ["C", 0.8496, 0.9508, 0.0382], ["C", 0.7548, 0.2509, 0.0345], ["C", 0.0513, 0.3487, 0.0304], ["C", 0.9431, 0.6569, 0.0344], ["C", 0.2521, 0.747, 0.0386], ["Si", 0.0083, 0.9786, 0.003], ["Si", 0.3062, 0.0662, 0.9976], ["Si", 0.1986, 0.4253, 0.9962], ["Si", 0.5036, 0.4936, 0.0006], ["Si", 0.4075, 0.7825, 0.0053], ["Si", 0.694, 0.9163, 0.0032], ["Si", 0.5988, 0.2084, 0.0008], ["Si", 0.9074, 0.2697, 0.9951], ["Si", 0.79, 0.6411, 0.9928], ["Si", 0.0965, 0.7184, 0.0026], ["N", 0.2007, 0.9714, 0.6321], ["N", 0.6315, 0.5943, 0.6465], ["La", 0.0656, 0.4896, 0.5368], ["O", 0.8792, 0.3136, 0.9438], ["N", 0.1423, 0.5102, 0.8386], ["Ta", 0.6943, 0.4851, 0.5256], ["O", 0.3661, 0.9146, 0.9746], ["N", 0.651, 0.5466, 0.4624], ["O", 0.9063, 0.8722, 0.6661], ["O", 0.3051, 0.5514, 0.5331], ["Ta", 0.8721, 0.8838, 0.8115], ["N", 0.9977, 0.9887, 0.8464], ["O", 0.703, 0.7532, 0.7349], ["O", 0.0561, 0.5128, 0.743], ["N", 0.7262, 0.7903, 0.9678], ["O", 0.9573, 0.1139, 0.9755], ["La", 0.7573, 0.0705, 0.531], ["La", 0.7658, 0.1961, 0.7323], ["Ta", 0.23, 0.7518, 0.624], ["N", 0.6712, 0.9004, 0.6012], ["N", 0.5426, 0.3478, 0.9701], ["O", 0.8861, 0.4202, 0.6707], ["O", 0.4025, 0.7628, 0.8674], ["N", 0.908, 0.6855, 0.807], ["O", 0.5483, 0.4963, 0.8469], ["O", 0.0942, 0.6949, 0.5868], ["La", 0.3441, 0.6153, 0.8096], ["O", 0.7392, 0.2268, 0.4592], ["O", 0.2099, 0.2788, 0.5395], ["O", 0.4607, 0.8374, 0.663], ["N", 0.0621, 0.8521, 0.9685], ["O", 0.2232, 0.3745, 0.9453], ["La", 0.4113, 0.2766, 0.9062], ["O", 0.359, 0.4412, 0.4573], ["O", 0.9316, 0.029, 0.5817], ["O", 0.9601, 0.1221, 0.6785], ["La", 0.2474, 0.9349, 0.8968], ["Ta", 0.5547, 0.7466, 0.6084], ["O", 0.2636, 0.1262, 0.9498], ["Ta", 0.9788, 0.5054, 0.8024], ["Ta", 0.4518, 0.4807, 0.6705], ["O", 0.1861, 0.0566, 0.4617], ["La", 0.8962, 0.6615, 0.7039], ["O", 0.0765, 0.3609, 0.4604], ["N", 0.45, 0.5709, 0.7286], ["O", 0.7498, 0.016, 0.7834], ["Ta", 0.4001, 0.2604, 0.5245], ["La", 0.5258, 0.0181, 0.8175], ["O", 0.7584, 0.899, 0.4827], ["O", 0.5815, 0.3298, 0.656], ["O", 0.327, 0.3221, 0.674], ["O", 0.0011, 0.9189, 0.7578], ["O", 0.8163, 0.5677, 0.9449], ["N", 0.5676, 0.3521, 0.5415], ["O", 0.7243, 0.884, 0.8599], ["O", 0.2694, 0.0584, 0.8226], ["La", 0.0158, 0.4828, 0.9103], ["O", 0.6535, 0.0635, 0.9739], ["O", 0.8642, 0.4122, 0.8517], ["La", 0.6242, 0.7039, 0.9006], ["O", 0.4388, 0.8301, 0.7689], ["O", 0.5778, 0.2501, 0.7864], ["N", 0.45, 0.1626, 0.4666], ["N", 0.2055, 0.0734, 0.7261], ["O", 0.4489, 0.0584, 0.8882], ["O", 0.7715, 0.2144, 0.6103], ["O", 0.8649, 0.3929, 0.4967], ["N", 0.8236, 0.4982, 0.5752], ["Ta", 0.7508, 0.4046, 0.6269], ["N", 0.369, 0.8152, 0.5727], ["Ta", 0.0936, 0.9621, 0.685], ["O", 0.4185, 0.121, 0.5648], ["O", 0.9514, 0.6469, 0.4617], ["O", 0.454, 0.644, 0.9738], ["O", 0.6693, 0.2228, 0.8676], ["O", 0.1406, 0.7616, 0.6843], ["Ta", 0.116, 0.0662, 0.7849], ["N", 0.2435, 0.746, 0.4672], ["O", 0.7892, 0.4182, 0.7728], ["N", 0.6607, 0.0573, 0.6808], ["Ta", 0.5219, 0.7527, 0.7193], ["N", 0.3462, 0.5928, 0.6323], ["O", 0.9672, 0.0399, 0.4925], ["La", 0.1098, 0.3115, 0.7026], ["Ta", 0.3948, 0.712, 0.5197], ["Ta", 0.6789, 0.3687, 0.8247], ["O", 0.0292, 0.2361, 0.7771], ["La", 0.443, 0.1015, 0.6476], ["N", 0.5078, 0.8244, 0.4685], ["O", 0.1405, 0.5775, 0.9765], ["La", 0.828, 0.0879, 0.9035], ["O", 0.5748, 0.6491, 0.5478], ["Ta", 0.7984, 0.0161, 0.6379], ["La", 0.1396, 0.0253, 0.5515]]}, "definitions": "The barrier for holes is the channel's valence edge less the insulator's, and that for electrons is the insulator's conduction edge less the channel's. By our own rule, the glass's valence edge passes over one filled level for every 20 anions, which in oxides usually puts it 0.2 to 0.7 eV under the highest, and with nitrogen can put it further. Its conduction edge passes over up to as many empty levels that are spread over fewer than ten atoms.", "run_times": ["r²SCAN and HSE06 on the channel's crystal in our DFT code (8 atoms): 9 s on 16 vCPUs (AMD EPYC).", "melt, quench and vibrations of the glass with PET-MAD, 6 runs (93 atoms): 2,244 to 2,349 s each on 4 vCPUs (AMD EPYC).", "r²SCAN relaxation of the glass in our DFT code, 6 runs (93 atoms): 164 to 508 s each on 16 vCPUs (AMD EPYC, Intel Xeon).", "levels of the glass in our DFT code, once with HSE06 and twice with dielectric-dependent PBE0, 6 runs (93 atoms): 208 to 1,402 s each on 16 vCPUs (AMD EPYC, Intel Xeon).", "melt and quench of the insulator on the channel with PET-MAD, 10 runs (224 atoms): 873 to 1,614 s each on 16 vCPUs (AMD EPYC).", "r²SCAN relaxation of the stack in our DFT code, 10 runs (224 atoms): 116 to 473 s each on 16 vCPUs (AMD EPYC, Intel Xeon)."]}